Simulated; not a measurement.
{"formula": "Ag4TeO5", "space_group": "C2/c", "property": "refractive index and optical absorption", "method": {"name": "r²SCAN by independent particles, moved to HSE06's gap, without excitons, local fields, phonons or spin–orbit coupling", "program": "dft", "known_error": "In our tests on 54 crystals with direct gaps over 1.2 eV, it missed the refractive index measured below the gap by 3% on average, while Abbe numbers were about a quarter too high, and absorption near the edge was often only half the measured."}, "notes": ["The onsets share the error of HSE06's gap. In our tests on 80 compounds of Cu or Ag, HSE06 missed the measured gap by 0.35 eV on average, and was usually too narrow.", "The remaining notes are on the crystal's structure and ground state.", "A crystal with this formula and space group has been made, but this one began from another, predicted structure, and needn't have the same arrangement of atoms.", "r²SCAN puts Cu's and Ag's filled d levels too high, so such a compound's gap is typically 0.8 to 1.5 eV too narrow, and can close."], "caution": "Some of these results are doubtful; see the notes after them.", "values": {"refractive_index_at_long_wavelengths": 2.42, "electronic_permittivity": 5.85, "refractive_index_at_589_nm": 2.44, "refractive_index_at_589_nm_by_polarisation": {"along b": 2.43, "nearly perpendicular to the ab plane": 2.41, "at 3° from a": 2.47}, "birefringence_at_long_wavelengths": 0.068, "birefringence_at_589_nm": 0.057, "abbe_number": null, "onset_of_direct_absorption_at_1_per_μm_eV": 1.18, "onset_above_band_gap_eV": 0.18, "onset_of_direct_absorption_at_10_per_μm_eV": 2.76, "direct_absorption_at_589_nm_per_μm": 6.1, "efficiency_of_an_ideal_solar_cell_0.5_μm_thick_by_direct_absorption_percent": 26.1}, "structure": {"cell": {"a": 16.05, "b": 6.24, "c": 11.339, "beta": 105.28}, "sites": [["Ag", "4c", 0.25, 0.25, 0], ["Ag", "4e", 0, 0.0794, 0.25], ["Ag", "8f", 0.0624, 0.232, 0.0284], ["Ag", "8f", 0.0914, 0.3669, 0.7539], ["Ag", "8f", 0.2017, 0.1002, 0.2306], ["Te", "8f", 0.1499, 0.2761, 0.4946], ["O", "8f", 0.0581, 0.4358, 0.3926], ["O", "8f", 0.0884, 0.1491, 0.6003], ["O", "8f", 0.124, 0.0317, 0.3886], ["O", "8f", 0.1813, 0.4819, 0.1029], ["O", "8f", 0.2607, 0.1298, 0.5934]], "relaxed_in": "r²SCAN", "starting_structure": "a calculated one from the Alexandria database"}, "ground_state": {"method": "r²SCAN", "program": "dft", "energy_above_hull_meV_per_atom": 10, "magnetic_order": "none"}, "notes_on_the_results": {"notes": ["Every transition is moved up by 0.75 eV, which makes the least direct gap 1.01 eV, as in HSE06. That is also its band gap, to within 0.02 eV.", "The transition across r²SCAN's least direct gap, at Γ, is forbidden or nearly so: its Kane energy 2|p|²/m is under 0.01 eV. The first transition at that point whose mean Kane energy is 1 eV or more lies 2.54 eV higher.", "Some polarisation reaches 1 per μm at 1.15 eV, and at 1.38 eV all of them do, a spread of 0.23 eV. The first polarisation lies nearly perpendicular to the bc plane and the last at 7° from c, 76° apart. In between, the strongest absorption falls back to 1.7 per μm, at 1.38 eV.", "Up to 8 eV, the mean ε₂, smoothed by 0.1 eV, has a peak of 4.2 at 5.9 eV.", "Light of 589 nm lies above the direct gap, so the index there is the real part of a complex one, which we haven't tested and which can change fast with the wavelength. The mean index rises by 0.0279 from 656 to 486 nm, for an Abbe number of 51.5, which doesn't count, since the crystal absorbs at or near those wavelengths.", "Sunlight (AM1.5G) offers 48.2 mA/cm² above the band gap of 1.00 eV, of which a film 500 nm thick on a mirror, with no reflection at its front, absorbs 40.1. With only the radiative loss of a perfect absorber with that gap, a film's efficiency would be 26.1%. That is as uncertain as the absorption near the edge.", "The shift exceeds the gap that it corrects, so the strength of the absorption near the edge is uncertain. If p, d or f levels of Te form a band edge, spin–orbit coupling mixes them, which can brighten a weak or forbidden transition, though not one that parity forbids, and can shrink the spread between polarisations.", "The remaining notes are on the crystal's structure and ground state.", "The crystal's relaxation moved far from the starting structure.", "The ground state's band edges weren't searched for again with spin–orbit coupling, so its gap with that may be too wide."]}, "run_times": {"this_property": ["HSE06 single point with band energies (40 atoms, 30 k-points, bands at 5 k-points): 2.8 min on 32 vCPUs (Intel Xeon).", "r²SCAN single point with independent-particle optics (40 atoms, 60 k-points, 362 bands, k·p interpolation between the k-points): 79 s on 16 vCPUs (AMD EPYC).", "r²SCAN single point with independent-particle optics (40 atoms, 60 k-points, 1 k-point for the optics, 46 empty bands): 33 s on 16 vCPUs (AMD EPYC).", "Together these used 2.0 vCPU-hours."]}}